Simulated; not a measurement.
{"formula": "BaAg2", "space_group": "P6/mmm", "property": "optical response and colour of a metal", "method": {"name": "r²SCAN", "program": "dft", "known_error": "In our tests on 21 metals, its reflectance near 633 nm missed the measured one by 4 percentage points in the median, but by 19 to 28 in copper, TiN and AuAl₂, and in an earlier test by 38 in VN."}, "notes": ["The spectrum is that of independent particles, without local fields or spin–orbit coupling. The free electrons' damping isn't calculated, but taken as 0.1 eV. The transitions between bands are smeared by 0.1 eV, and their lifetimes, which would smooth peaks and dips, are left out.", "A reflectance is a flat surface's at normal incidence, and the colour is that of its mirror reflection in daylight. They and ε are means over polarisations. The film is free-standing and has that mean ε, and the sunlight is AM1.5G. The sphere is far smaller than the wavelength, and a value for a range is a mean over photon energy. The dip is the lowest clear local minimum from 390 to 750 nm, and its place is only rough.", "r²SCAN puts the filled d bands of Ag too high, so any transitions from them begin too low, in a true metal by some tenths of an eV.", "The lowest plasmon is taken as the first energy at which ε₁ rises through zero with an ε₂ under 2, or under 5 if that zero is sharp. The strongest peak of energy loss can lie far higher."], "caution": "The crystal's structure or ground state is in some doubt; see the notes after the results.", "structure": {"cell": {"a": 4.859, "c": 4.364}, "sites": [["Ba", "1a", 0, 0, 0], ["Ag", "2d", "1/3", "2/3", 0.5]], "relaxed_in": "r²SCAN", "starting_structure": "a measured one from the Crystallography Open Database"}, "values": {"unscreened_plasma_energy_of_free_electrons_eV": 4.06, "least_unscreened_plasma_energy_over_polarisations_eV": 3.26, "polarisation_of_plasmon_and_onset": "across c", "lowest_plasmon_eV": 7.64, "interband_onset_eV": null, "reflectance_percent": {"450 nm": 52, "550 nm": 58, "633 nm": 59, "650 nm": 59}, "permittivity_at_633_nm": {"ε1": -7.7, "ε2": 12}, "dip_in_reflectance": {"wavelength_nm": 400, "reflectance_percent": 44}, "interband_ε2": {"0.5 eV": 24, "0.75 eV": 26, "1 eV": 16, "1.25 eV": 17, "1.5 eV": 23, "2 eV": 11, "3 eV": 4.8, "5 eV": 3.2}, "plasmonic_quality_−ε1/ε2_at_633_nm": 0.63, "colour_CIELAB": {"L*": 81, "a*": -3, "b*": 6, "C*": 6}, "sunlight_absorbed_by_an_opaque_piece_percent": 43, "daylight_through_a_10_nm_film_percent": 41, "width_of_hyperbolic_range_eV": 0.0, "absorption_of_a_small_sphere_in_water_um2_per_um3": {"400 to 700 nm": 35, "700 to 1350 nm": 7.7}, "mean_interband_ε2_from_800_to_2500_nm": 21}, "ground_state": {"method": "r²SCAN", "program": "dft", "energy_above_hull_meV_per_atom": 0, "magnetic_order": "none"}, "notes_on_the_results": {"notes": ["The free electrons' plasma energy is 4.06 eV (4.4 across c and 3.3 along c). The plasmon is given for light polarised across c, where the crystal conducts best. That polarisation's ε₁ first rises through zero at 1.28 eV, but with an ε₂ of 21 that is too damped to count as a plasmon. The lowest zero that is sharp, or has little loss, is the plasmon at 7.64 eV. By axis, the lowest plasmons are: 7.64 eV (a zero at 1.28 eV is too damped) across c and 7.78 eV (a zero at 1.48 eV is too damped) along c.", "Up to 8 eV, the mean ε₂ of the transitions between bands has local peaks of 28 at 0.6 eV, 23 at 1.5 eV, 5.6 at 3.1 eV and 4.4 at 5.6 eV. For light polarised across c, the ε₂ of the transitions between bands is already over 1 at 0.3 eV, the lowest energy that is looked at, so no onset is given. A clear window, in which it stays under 1 just above the plasmon, is looked for only where the plasmon lies under 5 eV.", "At 633 nm, by axis, ε is −11 + 14i across c and −0.44 + 8.9i along c. Depending on the polarisation, it reflects 68% across c and 41% along c, a contrast of 26 points by the unrounded values.", "Between 0.5 and 5 eV, a small sphere of it in water absorbs with its most prominent peak at 3.36 eV, where its cross-section for each volume is 93 μm² per μm³ and ε is −2.4 + 2.8i for the polarisation that absorbs most. The sphere's plasmon needs ε₁ near −3.5 and a small ε₂.", "From 2.53 eV to 3.18 eV, ε₁ is negative for one polarisation and positive for another, and that is the widest of several such stretches. But to count as hyperbolic it has to be larger in size than ε₂ in both, and no such range is 0.05 eV wide. Within that stretch it comes nearest at 2.88 eV, where ε is −4.1 + 3.5i across c and 3.2 + 5.6i along c.", "The remaining notes are on the crystal's structure and ground state.", "The crystal's relaxation moved far from the starting structure.", "Its volume ends 6% larger than in the measured structure from which it began, which is beyond the usual error.", "The crystal's relaxation began in space group Imma with 6 atoms in the primitive cell, and ended within 0.03 Å of the higher symmetry of space group P6/mmm."]}, "run_times": {"this_property": ["r²SCAN single point with independent-particle optics (3 atoms, 810 k-points, 30 empty bands): 3.0 min on 4 vCPUs (AMD EPYC)."]}}